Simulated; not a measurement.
{"formula": "CsIBr2", "space_group": "R-3m", "property": "relaxed structure and formation energy", "method": {"name": "r²SCAN+rVV10", "program": "dft"}, "notes": ["The values with spin–orbit coupling rest on a further run, with no atom moved. All the others leave it out.", "The hull is built from a list of measured and predicted phases of these elements, in the same method. Most of those were relaxed by a learned potential and then loosely by DFT, which in a few left the potential's cell as it was.", "The formation energy is relative to bcc Cs, solid I₂ and solid Br₂.", "The gap of a halide in r²SCAN+rVV10 is typically 25 to 35% too narrow, by our tests.", "With spin–orbit coupling a gap in r²SCAN+rVV10 is usually too narrow, so it needn't be nearer the real one than the gap without."], "structure": {"cell": {"a": 5.944, "c": 23.211}, "sites": [["Cs", "3a", 0, 0, 0], ["I", "3b", 0, 0, 0.5], ["Br", "6c", 0, 0, 0.3828]], "relaxed_in": "r²SCAN+rVV10", "before_relaxation": {"source": "a calculated one from the Alexandria database", "space_group": "R-3m", "cell": {"a": 6.021, "c": 24.218}, "sites": [["Cs", "3a", 0, 0, 0], ["I", "3b", 0, 0, 0.5], ["Br", "6c", 0, 0, 0.387]]}}, "values": {"formation_energy_eV_per_atom": -1.016, "energy_above_hull_meV_per_atom": 122, "cohesive_energy_eV_per_atom": 2.31, "band_gap_eV": 2.38, "gap_is_direct": false, "least_direct_gap_eV": 2.69, "density_g_per_cm3": 2.94, "volume_Å3_per_atom": 59.19, "magnetic_order": "none", "formation_energy_with_spin_orbit_eV_per_atom": -1.014, "band_gap_with_spin_orbit_eV": 2.13, "least_direct_gap_with_spin_orbit_eV": 2.44, "dimensions_of_bonding": 3, "is_polar": false, "nearest_neighbours_Å": {"I–Br": 2.72, "Cs–Br": 3.62}, "neighbours": {"Cs": "6 Br at 3.62 Å", "I": "2 Br at 2.72 Å (180° apart)", "Br": "1 I at 2.72 Å and 3 Cs at 3.62 Å"}, "lowest_mixture_of_other_formulas": [{"formula": "CsIBr4", "space_group": "C2/c", "share_of_atoms": 0.5, "formation_energy_eV_per_atom": -0.78, "structure_is_from": "Alexandria"}, {"formula": "CsI2Br", "space_group": "Pnma", "share_of_atoms": 0.333, "formation_energy_eV_per_atom": -1.06, "structure_is_from": "the Materials Project"}, {"formula": "CsBr", "space_group": "Pm-3m", "share_of_atoms": 0.167, "formation_energy_eV_per_atom": -2.06, "structure_is_from": "the Materials Project"}], "energy_above_that_mixture_meV_per_atom": 71}, "measured": ["Measured on CsBr2I (Pnma): density 4.25 g/cm³.", "Measured on CsIBr2 (Pnma): density 4.25 g/cm³ (298 K)."], "notes_on_the_results": {"notes": ["DFT reaches this structure both by itself and after a learned potential has taken the relaxation's first steps. No distortion of lower symmetry was looked for, except any that an order of spins or orbitals brings, so the crystal may be unstable against one.", "The crystal lies 122 meV per atom above another structure of this formula, one from our own calculations in space group Pnma. That structure has a formation energy of −1.137 eV per atom and 39.5 Å³ per atom, and is listed with 16 atoms in its primitive cell. On its own mesh of k-points, that structure's gap is 2.4 eV in r²SCAN+rVV10.", "No moments survive from a start with parallel spins.", "The band gap is indirect, from Γ to the zone-boundary point k = (0, 0, 1.5). The least direct gap lies at a point near k = (0, 0, 0.95). Here k is in the reciprocal axes of the conventional cell."], "on_the_method": {"known_error": "On compounds with a large volume per atom in our tests, it missed measured formation enthalpies by 0.06 eV per atom and volumes by 1.7% on average. Its competing phases and elements may have used any of our builds. Put on one zero, their energies agreed within 0.13 meV per atom in nine of ten, but about one magnetic run in fifty ended in another state."}}, "run_times": {"relaxation_and_ground_state": ["The learned potential PET-MAD, first guess at the structure, which DFT may not use (4 atoms): 11 s on 4 vCPUs (AMD EPYC).", "r²SCAN+rVV10 single point, 3 runs (4 atoms): from 3 s (36 k-points) to 10 s (49 k-points, spin-polarised) on 4 vCPUs (AMD EPYC), summing to 23 s.", "r²SCAN+rVV10 relaxation, 3 runs (4 atoms): from 6 s (196 k-points, 2 steps) to 13 s (25 k-points, 4 steps) on 4 vCPUs (AMD EPYC), summing to 26 s.", "r²SCAN+rVV10 single point with band energies, 3 runs (4 atoms, 49 k-points): from 8 s (bands at 14 k-points) to 12 s (bands at 48 k-points) on 4 vCPUs, summing to 31 s.", "r²SCAN+rVV10+SOC single point with band energies (4 atoms, 36 k-points, bands at 11 k-points): 6 s on 4 vCPUs (AMD EPYC).", "r²SCAN+rVV10+SOC single point with band energies (4 atoms, 36 k-points, with a search for the band edges over many further k-points): 4 s on 16 vCPUs (Intel Xeon).", "Together these used 7.5 vCPU-minutes."]}}